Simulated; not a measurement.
{"series": "Reduction of Ni(III) with 2 × L, at a net charge of +1, to Ni(II), with no proton", "what_changes": "the ligand L", "about": "These values are gathered from the members' own records, and the series may have further members that aren't given here. A pair of members is compared in the methods that have both. The methods disagree on it if two put it in opposite orders, each by more than any stated margin, and it's otherwise too close to tell if one is within that margin. Signs are counted likewise. A percentage is null where the mean size is within the margin. Agreement between methods doesn't show that they're right.", "quantities": [{"quantity": "standard potential against the hydrogen electrode, in V, with 12 outer waters", "methods_and_checks": ["Single points in def2-TZVPD and SMD water, with any CCSD(T) in a local approximation (DLPNO) and near its basis limit, on B3LYP-D4's structures and vibrations of the lowest forms that a learned potential proposed, at 25 °C. Any CCSD(T) has ωB97M-V's outer waters. All methods share their arrangements, which scatter by about 6 kJ/mol a solute, so small differences between members may be chance. Against 76 potentials that were measured, or follow from measured constants, ωB97M-V's values with 12 outer waters were 0.20 V off on average (34% of their mean size), with a mean error of +0.12. The other methods' average misses were: PBE0-D3(BJ) 0.19, r²SCAN-D4 0.31, CCSD(T) 0.08 (on 12). Between like-charged cases that differ only in the ion or the ligand, the 104 changes were off by 35% of their measured mean size, and 96% of the 83 of 0.2 V or more had the right sign. Within one oxidation state, the 46 changes were off by 14% of their measured mean size, and 100% of the 35 of 0.2 V or more had the right sign. The check of ωB97M-V, whose marks were 0.3 V, 50% and 85%, was passed."], "members": [{"member": "chloride", "note": "[NiCl₂(H₂O)₄]⁺ + e⁻ ⇌ [NiCl₂(H₂O)₄]. Its record lists a doubt.", "ωB97M-V": 2.46, "PBE0-D3(BJ)": 2.39, "r²SCAN-D4": 1.72}, {"member": "fluoride", "note": "[NiF₂(H₂O)₄]⁺ + e⁻ ⇌ [NiF₂(H₂O)₄].", "ωB97M-V": 2.64, "PBE0-D3(BJ)": 2.6, "r²SCAN-D4": 1.88}, {"member": "peroxide", "note": "[Ni(H₂O₂)(O₂)(H₂O)₄]⁺ + e⁻ ⇌ [Ni(HO₂)₂(H₂O)₄]. For a cluster of [Ni(H₂O₂)(O₂)(H₂O)₄]⁺: Its O₂ has a spin population of 1.1 in ωB97M-V, and so is largely a radical. The centre's oxidation state is only formal. Its record lists a doubt.", "ωB97M-V": 0.61, "PBE0-D3(BJ)": 0.6, "r²SCAN-D4": 0.6}], "agreement": {"margin": 0.05, "all methods": {"on_each_member's_sign": {"agree": 3, "disagree": 0}, "on_each_pair's_order": {"agree": 3, "disagree": 0}}, "PBE0-D3(BJ) against ωB97M-V": {"on_each_member's_sign": {"agree": 3, "disagree": 0}, "on_each_pair's_order": {"agree": 3, "disagree": 0}, "mean_difference": -0.04, "mean_absolute_difference_as_percent_of_the_mean_size": 2.1, "mean_absolute_difference_in_changes_between_members_as_percent_of_their_mean_size": 3.0}, "r²SCAN-D4 against ωB97M-V": {"on_each_member's_sign": {"agree": 3, "disagree": 0}, "on_each_pair's_order": {"agree": 3, "disagree": 0}, "mean_difference": -0.503, "mean_absolute_difference_as_percent_of_the_mean_size": 26.4, "mean_absolute_difference_in_changes_between_members_as_percent_of_their_mean_size": 36.9}}}, {"quantity": "standard potential against the hydrogen electrode, in V, with no outer waters", "methods_and_checks": ["Single points in def2-TZVPD and SMD water, with any CCSD(T) in a local approximation (DLPNO) and near its basis limit, on B3LYP-D4's structures and vibrations of the lowest forms that a learned potential proposed, at 25 °C. Each species' form was chosen by ωB97M-V, allowing for outer waters, and so needn't be its lowest without them, or in another method. Against 76 potentials that were measured, or follow from measured constants, ωB97M-V's values with no outer waters were 0.47 V off on average (83% of their mean size), with a mean error of +0.43. The other methods' average misses were: PBE0-D3(BJ) 0.36, r²SCAN-D4 0.27, LC-ωPBE-D3(BJ) 0.44, CCSD(T) 0.29 (on 12). Between like-charged cases that differ only in the ion or the ligand, the 104 changes were off by 29% of their measured mean size, and 99% of the 83 of 0.2 V or more had the right sign. Within one oxidation state, the 46 changes were off by 18% of their measured mean size, and 100% of the 35 of 0.2 V or more had the right sign. The check of ωB97M-V, whose marks were 0.3 V, 50% and 85%, was missed."], "members": [{"member": "chloride", "note": "[NiCl₂(H₂O)₄]⁺ + e⁻ ⇌ [NiCl₂(H₂O)₄]. Its record lists a doubt.", "ωB97M-V": 2.33, "PBE0-D3(BJ)": 2.05, "r²SCAN-D4": 1.95, "LC-ωPBE-D3(BJ)": 2.19}, {"member": "fluoride", "note": "[NiF₂(H₂O)₄]⁺ + e⁻ ⇌ [NiF₂(H₂O)₄].", "ωB97M-V": 2.55, "PBE0-D3(BJ)": 2.28, "r²SCAN-D4": 1.61, "LC-ωPBE-D3(BJ)": 2.32}, {"member": "peroxide", "note": "[Ni(H₂O₂)(O₂)(H₂O)₄]⁺ + e⁻ ⇌ [Ni(HO₂)₂(H₂O)₄]. For [Ni(H₂O₂)(O₂)(H₂O)₄]⁺: Its O₂ has a spin population of 1.1 in ωB97M-V, and so is largely a radical. The centre's oxidation state is only formal. Its record lists a doubt.", "ωB97M-V": 0.35, "PBE0-D3(BJ)": 0.07, "r²SCAN-D4": 0.07, "LC-ωPBE-D3(BJ)": 0.06}], "agreement": {"margin": 0.05, "all methods": {"on_each_member's_sign": {"agree": 3, "disagree": 0}, "on_each_pair's_order": {"agree": 2, "disagree": 1}}, "PBE0-D3(BJ) against ωB97M-V": {"on_each_member's_sign": {"agree": 3, "disagree": 0}, "on_each_pair's_order": {"agree": 3, "disagree": 0}, "mean_difference": -0.277, "mean_absolute_difference_as_percent_of_the_mean_size": 15.9, "mean_absolute_difference_in_changes_between_members_as_percent_of_their_mean_size": 0.5}, "r²SCAN-D4 against ωB97M-V": {"on_each_member's_sign": {"agree": 3, "disagree": 0}, "on_each_pair's_order": {"agree": 2, "disagree": 1}, "mean_difference": -0.533, "mean_absolute_difference_as_percent_of_the_mean_size": 30.6, "mean_absolute_difference_in_changes_between_members_as_percent_of_their_mean_size": 30.0}, "LC-ωPBE-D3(BJ) against ωB97M-V": {"on_each_member's_sign": {"agree": 3, "disagree": 0}, "on_each_pair's_order": {"agree": 3, "disagree": 0}, "mean_difference": -0.22, "mean_absolute_difference_as_percent_of_the_mean_size": 12.6, "mean_absolute_difference_in_changes_between_members_as_percent_of_their_mean_size": 6.8}}}]}